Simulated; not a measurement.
{"formula": "Zr3NiPtCuAl3", "space_group": "P-6", "property": "relaxed structure and formation energy", "method": {"name": "r²SCAN", "program": "dft", "known_error": "On alloys and other crystals with few anions or none in our tests, it missed measured formation enthalpies by 0.05 eV per atom and volumes by 1.5% on average. Its competing phases and elements may have used any of our builds. Put on one zero, their energies agreed within 0.13 meV per atom in nine of ten, but about one magnetic run in fifty ended in another state."}, "notes": ["A learned potential took the relaxation's first steps, and DFT finished it. No distortion of lower symmetry was looked for, except any that an order of spins or orbitals brings, so the crystal may be unstable against one.", "The values with spin–orbit coupling rest on a further run, with no atom moved. All the others leave it out.", "The hull is built from a list of measured and predicted phases of these elements, in the same method. Most of those were relaxed by a learned potential and then loosely by DFT, which in a few left the potential's cell as it was.", "In our tests the cohesive energies of 22 transition metals missed by 0.4 eV per atom on average, and a compound carries its elements' errors in proportion.", "The states at the Fermi level are averaged over about 0.1 eV.", "The formation energy is relative to ω-Zr (lower in r²SCAN than its usual form), ferromagnetic fcc Ni, fcc Pt, fcc Cu and fcc Al.", "Our list of phases has no other structure of this formula, so none was compared."], "values": {"formation_energy_eV_per_atom": -0.777, "energy_above_hull_meV_per_atom": 0, "cohesive_energy_eV_per_atom": 5.45, "band_gap_eV": 0.0, "states_at_fermi_level_per_eV_per_atom": 0.4, "unenhanced_sommerfeld_coefficient_mJ_per_K2_per_mol_of_atoms": 0.95, "density_g_per_cm3": 7.43, "volume_Å3_per_atom": 16.69, "magnetic_order": "none", "formation_energy_with_spin_orbit_eV_per_atom": -0.78, "band_gap_with_spin_orbit_eV": 0.0, "states_at_fermi_level_with_spin_orbit_per_eV_per_atom": 0.41, "dimensions_of_bonding": 3, "is_polar": false, "nearest_neighbours_Å": {"Ni–Al": 2.52, "Cu–Al": 2.58, "Pt–Al": 2.6, "Zr–Ni": 2.72}, "neighbours": {"Zr": "1 Ni at 2.72 Å, 2 Cu at 2.79 Å, 2 Pt at 2.83 Å, 6 Al (4 at 3.05 and 2 at 3.09 Å) and 4 Zr (2 at 3.45 and 2 at 3.54 Å)", "Ni": "6 Al at 2.52 Å and 3 Zr at 2.72 Å", "Pt": "3 Al at 2.60 Å and 6 Zr at 2.83 Å", "Cu": "3 Al at 2.58 Å and 6 Zr at 2.79 Å", "Al": "2 Ni at 2.52 Å, 1 Cu at 2.58 Å, 1 Pt at 2.60 Å, 2 Al at 2.77 Å and 6 Zr (4 at 3.05 and 2 at 3.09 Å)"}, "shortest_distances_of_other_pairs_Å": {"Pt–Cu": 3.85, "Ni–Ni": 3.9, "Pt–Pt": 3.9, "Cu–Cu": 3.9}, "lowest_mixture_of_other_formulas": [{"formula": "Zr3NiCu2Al3", "space_group": "P-62m", "share_of_atoms": 0.5, "formation_energy_eV_per_atom": -0.569, "structure_is_from": "OQMD"}, {"formula": "Zr3NiPt2Al3", "space_group": "P-62m", "share_of_atoms": 0.5, "formation_energy_eV_per_atom": -0.984, "structure_is_from": "OQMD"}], "energy_above_that_mixture_meV_per_atom": 0}, "structure": {"cell": {"a": 6.666, "c": 3.905}, "sites": [["Zr", "3j", 0.4107, 0.0047, 0], ["Ni", "1a", 0, 0, 0], ["Pt", "1d", "1/3", "2/3", 0.5], ["Cu", "1f", "2/3", "1/3", 0.5], ["Al", "3k", 0.241, 0.2388, 0.5]], "relaxed_in": "r²SCAN", "before_relaxation": {"source": "a calculated one from the Open Quantum Materials Database", "space_group": "P-6", "cell": {"a": 6.925, "c": 3.688}, "sites": [["Zr", "3j", 0.4012, 0.004, 0], ["Ni", "1a", 0, 0, 0], ["Pt", "1d", "1/3", "2/3", 0.5], ["Cu", "1f", "2/3", "1/3", 0.5], ["Al", "3k", 0.2456, 0.2437, 0.5]]}}, "notes_on_the_results": {"notes": ["No lower state came from starting with parallel or opposed spins."]}, "run_times": {"relaxation_and_ground_state": ["The learned potential PET-OMat, first guess at the structure, which DFT may not use (9 atoms): 9 s on 4 vCPUs (AMD EPYC).", "r²SCAN single point, 9 runs (9 atoms): from 10 s (243 k-points, light settings) to 24 s (832 k-points) on 4 vCPUs (AMD EPYC), summing to 2.3 min.", "r²SCAN single point, 5 runs (spin-polarised, light settings): from 11 s (9 atoms, 243 k-points) to 36 s (18 atoms, 180 k-points) on 16 vCPUs (AMD EPYC), summing to 1.9 min.", "r²SCAN relaxation (9 atoms, 360 k-points, 5 steps): 11 s on 16 vCPUs (AMD EPYC).", "r²SCAN single point with band energies (9 atoms, 360 k-points, bands at 186 k-points): 10 s on 16 vCPUs (AMD EPYC).", "r²SCAN single point with density of states (9 atoms, 200 k-points, 1,600-point k-mesh for the density of states): 8 s on 16 vCPUs (AMD EPYC).", "r²SCAN+SOC single point with density of states (9 atoms, 200 k-points, 1,600-point k-mesh for the density of states): 26 s on 16 vCPUs (AMD EPYC).", "Together these used 54 vCPU-minutes."]}}